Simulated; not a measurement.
{"formula": "HgCr2S4", "space_group": "Fd-3m", "property": "the optical frequencies, with the atoms that move in each", "method": {"name": "lattice dynamics at Γ, starting from the crystal as relaxed in r²SCAN+rVV10", "program": "our DFT code", "run_in": "r²SCAN+rVV10", "as_run": ["Our DFT code calculated the vibrations at Γ from displacements in r²SCAN+rVV10, for the relaxed crystal, in its magnetic order."], "in_general": "The harmonic frequencies at the zone centre of the primitive cell are calculated in the ground state's own method and magnetic order, for a metal or an insulator. They leave out the longitudinal shift, anharmonicity and the rest of the zone, so they can't show that a crystal is stable. Against 15 or more crystals' measurements, r²SCAN's and HSE06's highest frequency was typically 2 or 3% off, more if soft. Our DFT code gives the force constants, or VASP the forces on displaced atoms, from which our own scripts take them. The scripts impose the crystal's symmetry and the acoustic sum rule, and find the modes."}, "notes": ["Our DFT code calculated the vibrations at Γ from displacements in r²SCAN+rVV10, for the relaxed crystal, in its magnetic order."], "values": {"lowest_optical_vibration_at_Γ_in_cm⁻¹": 65, "highest_vibration_at_Γ_without_the_longitudinal_shift_in_cm⁻¹": 389}, "structure": {"origin_choice": 2, "cell": {"a": 10.253}, "sites": [["Hg", "8a", 0.125, 0.125, 0.125], ["Cr", "16d", 0.5, 0.5, 0.5], ["S", "32e", 0.2657, 0.2657, 0.2657]], "relaxed_in": "r²SCAN+rVV10", "starting_structure": "a calculated one from the Materials Project"}, "notes_on_the_results": {"notes": ["Optical vibrations at Γ in cm⁻¹, each with the element that has the largest share of its kinetic energy: 65 (×3, 97% Hg), 74 (×3, 47% Hg), 130 (×3, 55% Cr), 207 (×2, 76% Cr), 237 (×3, 64% Cr), 238 (×3, 100% S), 256 (×2, 100% S), 272 (×3, 99% S), 300 (×2, 76% S), 302 (×3, 55% S), 306 (87% Cr), 324 (×3, 52% Cr), 338 (×3, 98% S), 365 (×3, 65% S), 383 (87% S), 389 (100% S). In a polar crystal these are the transverse frequencies.", "Each element's frequency in cm⁻¹, if one of its atoms moved in every primitive cell, all in step, with the other atoms held, as a root mean square over sites and directions: Hg 84, Cr 254 and S 284. The root mean square of all the frequencies at Γ, with the three acoustic ones as zero, is 256 cm⁻¹."]}, "run_times": {"this_calculation": ["Our DFT code, r²SCAN+rVV10 finite-difference Γ-point phonons with their ground state (14 atoms, 5×5×5 k-mesh, spin-polarised): 2.6 min on 16 vCPUs (Intel Xeon)."]}}